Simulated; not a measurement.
{"formula": "SrSnSeS", "space_group": "Pmm2", "property": "effective masses", "method": {"name": "r²SCAN+rVV10 without spin–orbit coupling or phonons, as the bare bands' conductivity masses, averaged over each edge's carriers at 300 K", "program": "The DFT code and BoltzTraP2 26.3.1", "known_error": "In our tests against HSE06 with spin–orbit coupling, r²SCAN's mean masses were 8% off for the electrons of 12 semiconductors and 13% off for the holes of nine, which were mostly too light."}, "notes": ["A carrier's mass is the harmonic mean over directions.", "The distance to the next band is the least at one k-point, among the states within 0.1 eV of the edge.", "Spin–orbit coupling on its heavy atoms can change the masses markedly.", "Coordinates of k are in the reciprocal axes of the conventional cell.", "The remaining notes are on the crystal's structure and ground state.", "With spin–orbit coupling a gap in r²SCAN+rVV10 is usually too narrow, so it needn't be nearer the real one than the gap without."], "caution": "The crystal's structure or ground state is in some doubt; see the notes after the results.", "structure": {"cell": {"a": 4.229, "b": 5.996, "c": 4.424}, "sites": [["Sr", "1a", 0, 0, 0], ["Sn", "1d", 0.5, 0.5, 0.464], ["Se", "1c", 0.5, 0, 0.4959], ["S", "1b", 0, 0.5, 0.0785]], "relaxed_in": "r²SCAN+rVV10", "starting_structure": "a calculated one from the Alexandria database"}, "values": {"electron_mass_mₑ": 0.28, "electron_masses_by_direction_mₑ": {"along c": 0.16, "along a": 0.37, "along b": 0.62}, "electron_density_of_states_mass_mₑ": 0.62, "effective_density_of_conduction_states_at_300_K_per_cm3": 1.2e+19, "conduction_bottom_at": "near k = (0.02, 0.44, 0.5)", "distance_to_the_next_conduction_band_eV": 0.44, "hole_mass_mₑ": 0.16, "hole_masses_by_direction_mₑ": {"along b": 0.093, "along c": 0.23, "along a": 0.28}, "hole_density_of_states_mass_mₑ": 0.26, "effective_density_of_valence_states_at_300_K_per_cm3": 3.3e+18, "valence_top_at": "near k = (0.05, 0.5, 0.5)", "distance_to_the_next_valence_band_eV": 2.15}, "ground_state": {"method": "r²SCAN+rVV10", "program": "dft", "energy_above_hull_meV_per_atom": 61, "magnetic_order": "none"}, "notes_on_the_results": {"notes": ["The remaining notes are on the crystal's structure and ground state.", "In r²SCAN+rVV10, a gap as narrow as this crystal's is often half the real one, or less."]}, "run_times": {"this_property": ["r²SCAN+rVV10 single point with band energies, 7 runs (4 atoms, 200 k-points): from 8 s (bands at 1 k-point) to 24 s (bands at 320 k-points) on 4 vCPUs (AMD EPYC), summing to 2.0 min.", "BoltzTraP2, band interpolation and Boltzmann transport (4 atoms, 3 bands, 626 irreducible k-points): 34 s on 4 vCPUs (AMD EPYC).", "Together these used 10 vCPU-minutes."]}}